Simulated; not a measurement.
{"material": "amorphous Al₀.₈Ca₀.₂O₁.₄ on GaN", "family": "amorphous insulators on GaN and silicon carbide", "design": {"channel": "GaN", "host": "Al", "guest": "Ca", "share": 0.2, "nitrogen": 0}, "what": "one periodic stack of amorphous Al₀.₈Ca₀.₂O₁.₄ and GaN(0001), with two interfaces", "formula": "Al44Ca11Ga120H18N120O86", "method": "Quenched from the melt with the learned potential PET-MAD, and partly relaxed in r²SCAN with the channel's inner planes held. The barriers use this stack's line-up, HSE06 edges for the channel, and dielectric-dependent PBE0 edges for the vibrating glass. The channel is two mirrored halves, whose backs are capped with hydrogen and face each other across a gap.", "check_against_measurements": {"summary": "Barriers for holes were compared with 18 photoemission values from three groups, mostly of simple oxides on GaN. A change of insulator within one group's values was 0.63 eV off, against 1.03 eV for predicting no change, but among the metal oxides alone it was hardly better than predicting no change. Barriers for electrons failed the same check (1.6 eV off, no better than no change), and oxynitrides, the interface's own dipole and the other properties are unchecked.", "properties": {"barrier for holes": {"bar": "missed, with an error in a change of 0.63 eV, where 0.5 was allowed and predicting no change gives 1.03", "least_change_taken_as_resolved": "0.65 eV"}}, "failed": {"barrier for electrons": "an error in a change of 1.63 eV, against a bar of 0.50 and 1.60 for predicting no change"}}, "known_limit": "Against 12 measured cases on GaN and SiC, ten of this method's conduction edges were within about 0.8 eV, as often high as low. MgO's was about 3 eV too low, and that of an oxide of Al and Ti 1.5 eV too high. So a change in the barrier for electrons between insulators was no better than predicting none.", "caveats": ["By our own rule, a cell is partly crystallised if its cations' strongest Bragg peak is over half a perfect crystal's. Glassy ones have 0.15 to 0.4 of it, and some lie between.", "The hybrid's gaps of these glasses can miss those of real films by about 2 eV either way. Silica's is 9.9 eV against a measured 8.9 (Afanas'ev and Stesmans, 2000), and MgO's barriers on GaN are 2.3 eV for holes and 0.1 for electrons, against a measured 1.2 and 2.8 (Supardan and colleagues, 2019)."], "against_photoemission": "This very pair wasn't compared. In the check's Al₂O₃ on GaN, the insulator's conduction edge over the channel's valence edge is 0.13 eV above the median of 3 series of measurements (whose values span 0.8 eV), and the barrier for holes is within 0.1 eV of the median of 2 series of measurements (whose values span 0.8 eV). This design may miss by another amount.", "quench_ps": 13.8, "partly_crystallised": false, "strongest_bragg_peak_of_the_cations": 0.257, "barriers_ev": {"electrons": 3.456, "holes": 0.377}, "r2scan_gap_at_one_k_point_ev": 0.944, "largest_force_left_ev_angstrom": 0.099, "structure_from_learned_potential": {"lattice_angstrom": [[9.567, 5.524, 0.0], [-9.567, 5.524, 0.0], [0.0, 0.0, 47.864]], "sites_fractional": [["Ga", 0.0015, 0.5021, 0.588], ["Ga", 0.178, 0.836, 0.5844], ["Ga", 0.0099, 0.0054, 0.5846], ["Ga", 0.1701, 0.3374, 0.5856], ["Ga", 0.3391, 0.6699, 0.5878], ["Ga", 0.3409, 0.1758, 0.5854], ["Ga", 0.5038, 0.5088, 0.5868], ["Ga", 0.673, 0.8422, 0.5844], ["Ga", 0.504, 0.0034, 0.5874], ["Ga", 0.6709, 0.3444, 0.585], ["Ga", 0.8444, 0.6777, 0.5832], ["Ga", 0.8429, 0.1741, 0.5859], ["N", 0.1707, 0.6654, 0.5736], ["N", 0.3406, 0.0079, 0.5732], ["N", 0.1735, 0.1725, 0.572], ["N", 0.3373, 0.5054, 0.5733], ["N", 0.5018, 0.8372, 0.5729], ["N", 0.504, 0.3423, 0.5723], ["N", 0.6726, 0.6724, 0.5732], ["N", 0.8435, 0.0068, 0.572], ["N", 0.6706, 0.1731, 0.5745], ["N", 0.8399, 0.5071, 0.5723], ["N", 0.0122, 0.8408, 0.5715], ["N", 0.0056, 0.341, 0.5727], ["Ga", 0.1669, 0.6653, 0.5323], ["Ga", 0.3347, 0.0014, 0.5319], ["Ga", 0.1676, 0.1676, 0.5315], ["Ga", 0.3338, 0.501, 0.5322], ["Ga", 0.4993, 0.8335, 0.532], ["Ga", 0.5003, 0.3347, 0.5316], ["Ga", 0.6667, 0.6668, 0.5318], ["Ga", 0.8349, 0.0012, 0.5314], ["Ga", 0.6669, 0.167, 0.5325], ["Ga", 0.8348, 0.5005, 0.5316], ["Ga", 0.0019, 0.8347, 0.531], ["Ga", 0.0008, 0.3347, 0.532], ["N", 0.0, 0.5, 0.5186], ["N", 0.1667, 0.8333, 0.5186], ["N", 0.0, 0.0, 0.5186], ["N", 0.1667, 0.3333, 0.5186], ["N", 0.3333, 0.6667, 0.5186], ["N", 0.3333, 0.1667, 0.5186], ["N", 0.5, 0.5, 0.5186], ["N", 0.6667, 0.8333, 0.5186], ["N", 0.5, 0.0, 0.5186], ["N", 0.6667, 0.3333, 0.5186], ["N", 0.8333, 0.6667, 0.5186], ["N", 0.8333, 0.1667, 0.5186], ["Ga", 0.0, 0.5, 0.4777], ["Ga", 0.1667, 0.8333, 0.4777], ["Ga", 0.0, 0.0, 0.4777], ["Ga", 0.1667, 0.3333, 0.4777], ["Ga", 0.3333, 0.6667, 0.4777], ["Ga", 0.3333, 0.1667, 0.4777], ["Ga", 0.5, 0.5, 0.4777], ["Ga", 0.6667, 0.8333, 0.4777], ["Ga", 0.5, 0.0, 0.4777], ["Ga", 0.6667, 0.3333, 0.4777], ["Ga", 0.8333, 0.6667, 0.4777], ["Ga", 0.8333, 0.1667, 0.4777], ["N", 0.1667, 0.6667, 0.4643], ["N", 0.3333, 1.0, 0.4643], ["N", 0.1667, 0.1667, 0.4643], ["N", 0.3333, 0.5, 0.4643], ["N", 0.5, 0.8333, 0.4643], ["N", 0.5, 0.3333, 0.4643], ["N", 0.6667, 0.6667, 0.4643], ["N", 0.8333, 1.0, 0.4643], ["N", 0.6667, 0.1667, 0.4643], ["N", 0.8333, 0.5, 0.4643], ["N", 0.0, 0.8333, 0.4643], ["N", 1.0, 0.3333, 0.4643], ["Ga", 0.1667, 0.6667, 0.4234], ["Ga", 0.3333, 1.0, 0.4234], ["Ga", 0.1667, 0.1667, 0.4234], ["Ga", 0.3333, 0.5, 0.4234], ["Ga", 0.5, 0.8333, 0.4234], ["Ga", 0.5, 0.3333, 0.4234], ["Ga", 0.6667, 0.6667, 0.4234], ["Ga", 0.8333, 1.0, 0.4234], ["Ga", 0.6667, 0.1667, 0.4234], ["Ga", 0.8333, 0.5, 0.4234], ["Ga", 0.0, 0.8333, 0.4234], ["Ga", 1.0, 0.3333, 0.4234], ["N", 0.0, 0.5, 0.41], ["N", 0.1667, 0.8333, 0.41], ["N", 0.0, 0.0, 0.41], ["N", 0.1667, 0.3333, 0.41], ["N", 0.3333, 0.6667, 0.41], ["N", 0.3333, 0.1667, 0.41], ["N", 0.5, 0.5, 0.41], ["N", 0.6667, 0.8333, 0.41], ["N", 0.5, 0.0, 0.41], ["N", 0.6667, 0.3333, 0.41], ["N", 0.8333, 0.6667, 0.41], ["N", 0.8333, 0.1667, 0.41], ["Ga", 0.0, 0.5, 0.3692], ["Ga", 0.1667, 0.8333, 0.3692], ["Ga", 0.0, 0.0, 0.3692], ["Ga", 0.1667, 0.3333, 0.3692], ["Ga", 0.3333, 0.6667, 0.3692], ["Ga", 0.3333, 0.1667, 0.3692], ["Ga", 0.5, 0.5, 0.3692], ["Ga", 0.6667, 0.8333, 0.3692], ["Ga", 0.5, 0.0, 0.3692], ["Ga", 0.6667, 0.3333, 0.3692], ["Ga", 0.8333, 0.6667, 0.3692], ["Ga", 0.8333, 0.1667, 0.3692], ["N", 0.1667, 0.6667, 0.3558], ["N", 0.3333, 1.0, 0.3558], ["N", 0.1667, 0.1667, 0.3558], ["N", 0.3333, 0.5, 0.3558], ["N", 0.5, 0.8333, 0.3558], ["N", 0.5, 0.3333, 0.3558], ["N", 0.6667, 0.6667, 0.3558], ["N", 0.8333, 1.0, 0.3558], ["N", 0.6667, 0.1667, 0.3558], ["N", 0.8333, 0.5, 0.3558], ["N", 0.0, 0.8333, 0.3558], ["N", 1.0, 0.3333, 0.3558], ["H", 0.3333, 1.0, 0.3345], ["H", 0.1667, 0.1667, 0.3345], ["H", 0.3333, 0.5, 0.3345], ["H", 0.5, 0.8333, 0.3345], ["H", 0.6667, 0.6667, 0.3345], ["H", 0.6667, 0.1667, 0.3345], ["H", 0.8333, 0.5, 0.3345], ["H", 0.0, 0.8333, 0.3345], ["H", 1.0, 0.3333, 0.3345], ["Ga", 0.0028, 0.4968, 0.9992], ["Ga", 0.163, 0.8248, 0.0002], ["Ga", 0.998, 0.9922, 0.0009], ["Ga", 0.1584, 0.3239, 0.9981], ["Ga", 0.3347, 0.6673, 0.9976], ["Ga", 0.3273, 0.1635, 0.0003], ["Ga", 0.4988, 0.4967, 0.0022], ["Ga", 0.6644, 0.8303, 0.0009], ["Ga", 0.4999, 0.9938, 0.9981], ["Ga", 0.6592, 0.3273, 0.0019], ["Ga", 0.8311, 0.663, 0.0014], ["Ga", 0.8286, 0.1663, 0.0003], ["N", 0.1667, 0.6618, 0.0136], ["N", 0.3312, 0.9961, 0.0111], ["N", 0.1618, 0.1626, 0.0136], ["N", 0.3272, 0.4943, 0.011], ["N", 0.498, 0.83, 0.0136], ["N", 0.4935, 0.3278, 0.0148], ["N", 0.6654, 0.6633, 0.0148], ["N", 0.8331, 0.9998, 0.0123], ["N", 0.6618, 0.1618, 0.0141], ["N", 0.8324, 0.4947, 0.0119], ["N", 0.9982, 0.8273, 0.0144], ["N", 0.9982, 0.3297, 0.0133], ["Ga", 0.1671, 0.6659, 0.0541], ["Ga", 0.3337, 0.9995, 0.0534], ["Ga", 0.1663, 0.1668, 0.0543], ["Ga", 0.3317, 0.4996, 0.0534], ["Ga", 0.4993, 0.8329, 0.0541], ["Ga", 0.499, 0.3325, 0.0551], ["Ga", 0.6668, 0.6666, 0.055], ["Ga", 0.8335, 0.0003, 0.054], ["Ga", 0.6658, 0.1653, 0.0545], ["Ga", 0.834, 0.4994, 0.054], ["Ga", 0.0003, 0.8327, 0.0548], ["Ga", 0.0002, 0.3331, 0.0541], ["N", 0.0, 0.5, 0.0676], ["N", 0.1667, 0.8333, 0.0676], ["N", 0.0, 0.0, 0.0676], ["N", 0.1667, 0.3333, 0.0676], ["N", 0.3333, 0.6667, 0.0676], ["N", 0.3333, 0.1667, 0.0676], ["N", 0.5, 0.5, 0.0676], ["N", 0.6667, 0.8333, 0.0676], ["N", 0.5, 0.0, 0.0676], ["N", 0.6667, 0.3333, 0.0676], ["N", 0.8333, 0.6667, 0.0676], ["N", 0.8333, 0.1667, 0.0676], ["Ga", 0.0, 0.5, 0.1085], ["Ga", 0.1667, 0.8333, 0.1085], ["Ga", 0.0, 0.0, 0.1085], ["Ga", 0.1667, 0.3333, 0.1085], ["Ga", 0.3333, 0.6667, 0.1085], ["Ga", 0.3333, 0.1667, 0.1085], ["Ga", 0.5, 0.5, 0.1085], ["Ga", 0.6667, 0.8333, 0.1085], ["Ga", 0.5, 0.0, 0.1085], ["Ga", 0.6667, 0.3333, 0.1085], ["Ga", 0.8333, 0.6667, 0.1085], ["Ga", 0.8333, 0.1667, 0.1085], ["N", 0.1667, 0.6667, 0.1219], ["N", 0.3333, 1.0, 0.1219], ["N", 0.1667, 0.1667, 0.1219], ["N", 0.3333, 0.5, 0.1219], ["N", 0.5, 0.8333, 0.1219], ["N", 0.5, 0.3333, 0.1219], ["N", 0.6667, 0.6667, 0.1219], ["N", 0.8333, 1.0, 0.1219], ["N", 0.6667, 0.1667, 0.1219], ["N", 0.8333, 0.5, 0.1219], ["N", 0.0, 0.8333, 0.1219], ["N", 1.0, 0.3333, 0.1219], ["Ga", 0.1667, 0.6667, 0.1628], ["Ga", 0.3333, 1.0, 0.1628], ["Ga", 0.1667, 0.1667, 0.1628], ["Ga", 0.3333, 0.5, 0.1628], ["Ga", 0.5, 0.8333, 0.1628], ["Ga", 0.5, 0.3333, 0.1628], ["Ga", 0.6667, 0.6667, 0.1628], ["Ga", 0.8333, 1.0, 0.1628], ["Ga", 0.6667, 0.1667, 0.1628], ["Ga", 0.8333, 0.5, 0.1628], ["Ga", 0.0, 0.8333, 0.1628], ["Ga", 1.0, 0.3333, 0.1628], ["N", 0.0, 0.5, 0.1762], ["N", 0.1667, 0.8333, 0.1762], ["N", 0.0, 0.0, 0.1762], ["N", 0.1667, 0.3333, 0.1762], ["N", 0.3333, 0.6667, 0.1762], ["N", 0.3333, 0.1667, 0.1762], ["N", 0.5, 0.5, 0.1762], ["N", 0.6667, 0.8333, 0.1762], ["N", 0.5, 0.0, 0.1762], ["N", 0.6667, 0.3333, 0.1762], ["N", 0.8333, 0.6667, 0.1762], ["N", 0.8333, 0.1667, 0.1762], ["Ga", 0.0, 0.5, 0.217], ["Ga", 0.1667, 0.8333, 0.217], ["Ga", 0.0, 0.0, 0.217], ["Ga", 0.1667, 0.3333, 0.217], ["Ga", 0.3333, 0.6667, 0.217], ["Ga", 0.3333, 0.1667, 0.217], ["Ga", 0.5, 0.5, 0.217], ["Ga", 0.6667, 0.8333, 0.217], ["Ga", 0.5, 0.0, 0.217], ["Ga", 0.6667, 0.3333, 0.217], ["Ga", 0.8333, 0.6667, 0.217], ["Ga", 0.8333, 0.1667, 0.217], ["N", 0.1667, 0.6667, 0.2304], ["N", 0.3333, 1.0, 0.2304], ["N", 0.1667, 0.1667, 0.2304], ["N", 0.3333, 0.5, 0.2304], ["N", 0.5, 0.8333, 0.2304], ["N", 0.5, 0.3333, 0.2304], ["N", 0.6667, 0.6667, 0.2304], ["N", 0.8333, 1.0, 0.2304], ["N", 0.6667, 0.1667, 0.2304], ["N", 0.8333, 0.5, 0.2304], ["N", 0.0, 0.8333, 0.2304], ["N", 1.0, 0.3333, 0.2304], ["H", 0.3333, 1.0, 0.2517], ["H", 0.1667, 0.1667, 0.2517], ["H", 0.3333, 0.5, 0.2517], ["H", 0.5, 0.8333, 0.2517], ["H", 0.6667, 0.6667, 0.2517], ["H", 0.6667, 0.1667, 0.2517], ["H", 0.8333, 0.5, 0.2517], ["H", 0.0, 0.8333, 0.2517], ["H", 1.0, 0.3333, 0.2517], ["O", 0.6713, 0.0803, 0.6658], ["Al", 0.7971, 0.7458, 0.7824], ["O", 0.4736, 0.8176, 0.7908], ["O", 0.3166, 0.2026, 0.9616], ["Al", 0.1448, 0.1393, 0.9446], ["O", 0.8213, 0.2106, 0.9624], ["Al", 0.654, 0.1726, 0.9481], ["O", 0.9292, 0.6395, 0.7253], ["O", 0.4941, 0.5529, 0.8088], ["Al", 0.1828, 0.1751, 0.6373], ["O", 0.0406, 0.4907, 0.9605], ["Al", 0.1379, 0.5092, 0.83], ["O", 0.4556, 0.4165, 0.6737], ["O", 0.5314, 0.7208, 0.6707], ["O", 0.7482, 0.7459, 0.7029], ["O", 0.0683, 0.8522, 0.6734], ["Al", 0.52, 0.0864, 0.658], ["O", 0.36, 0.9587, 0.6709], ["O", 0.2193, 0.3997, 0.8343], ["Al", 0.4046, 0.5782, 0.6516], ["O", 0.3332, 0.6941, 0.9599], ["Al", 0.7901, 0.1905, 0.8894], ["Ca", 0.7049, 0.0985, 0.7569], ["O", 0.6676, 0.4039, 0.6221], ["O", 0.2004, 0.3325, 0.7247], ["Al", 0.2761, 0.9752, 0.7586], ["Al", 0.0191, 0.2479, 0.732], ["Al", 0.275, 0.6085, 0.7046], ["O", 0.482, 0.546, 0.8678], ["Al", 0.0421, 0.9375, 0.8898], ["O", 0.0354, 0.9776, 0.9632], ["O", 0.6886, 0.8652, 0.6217], ["Al", 0.55, 0.5036, 0.8959], ["Al", 0.018, 0.4419, 0.7801], ["O", 0.9867, 0.7896, 0.912], ["Al", 0.4842, 0.3278, 0.9486], ["O", 0.8685, 0.1433, 0.8556], ["Al", 0.0528, 0.8461, 0.6374], ["O", 0.6899, 0.4854, 0.8823], ["O", 0.2063, 0.8109, 0.7767], ["O", 0.1593, 0.1834, 0.6727], ["Al", 0.7939, 0.4929, 0.7488], ["O", 0.9226, 0.2245, 0.7002], ["O", 0.7287, 0.854, 0.7802], ["O", 0.1143, 0.0886, 0.911], ["O", 0.0174, 0.1282, 0.8035], ["Al", 0.5951, 0.7668, 0.7065], ["O", 0.0644, 0.0029, 0.6232], ["O", 0.6748, 0.452, 0.7154], ["Al", 0.3173, 0.7837, 0.8057], ["Al", 0.0917, 0.6917, 0.7463], ["Al", 0.9829, 0.3222, 0.9444], ["O", 0.7945, 0.5737, 0.6676], ["Ca", 0.3779, 0.5885, 0.7699], ["Ca", 0.547, 0.8398, 0.9295], ["O", 0.4797, 0.981, 0.6261], ["Ca", 0.993, 0.9745, 0.7014], ["Al", 0.3245, 0.8138, 0.6447], ["Al", 0.9009, 0.178, 0.8194], ["O", 0.4722, 0.3615, 0.765], ["Al", 0.5261, 0.3362, 0.6981], ["O", 0.6637, 0.8556, 0.8409], ["Al", 0.5486, 0.2575, 0.7706], ["O", 0.9506, 0.3014, 0.7578], ["O", 0.239, 0.7107, 0.6783], ["O", 0.2732, 0.1639, 0.8229], ["O", 0.831, 0.6843, 0.9622], ["Al", 0.7812, 0.967, 0.8668], ["O", 0.1638, 0.6557, 0.9096], ["O", 0.9554, 0.5577, 0.7711], ["O", 0.2607, 0.4802, 0.6768], ["O", 0.6087, 0.3363, 0.8041], ["O", 0.6101, 0.2917, 0.964], ["O", 0.3538, 0.2142, 0.6248], ["Al", 0.996, 0.8118, 0.947], ["O", 0.8916, 0.704, 0.6222], ["O", 0.4563, 0.0792, 0.763], ["O", 0.9366, 0.3142, 0.9099], ["O", 0.4343, 0.6555, 0.7225], ["O", 0.3429, 0.6729, 0.6277], ["O", 0.0595, 0.5984, 0.8473], ["O", 0.4951, 0.5169, 0.6264], ["Al", 0.2816, 0.3296, 0.6927], ["O", 0.7081, 0.3093, 0.7539], ["Al", 0.7959, 0.6161, 0.7025], ["O", 0.3232, 0.6645, 0.838], ["O", 0.1841, 0.5811, 0.7944], ["Al", 0.2024, 0.2621, 0.8113], ["O", 0.5379, 0.0052, 0.9605], ["O", 0.2058, 0.0904, 0.761], ["O", 0.1637, 0.3123, 0.6235], ["O", 0.8365, 0.9818, 0.669], ["O", 0.4649, 0.1637, 0.8638], ["O", 0.3276, 0.9201, 0.8279], ["O", 0.975, 0.3608, 0.8139], ["Al", 0.3001, 0.2761, 0.7509], ["Ca", 0.0239, 0.3398, 0.6553], ["Al", 0.7521, 0.0167, 0.6411], ["O", 0.1872, 0.8216, 0.6239], ["O", 0.7287, 0.0814, 0.8042], ["Al", 0.2099, 0.8483, 0.691], ["O", 0.6491, 0.204, 0.9133], ["O", 0.165, 0.9371, 0.8664], ["O", 0.8586, 0.1705, 0.6236], ["O", 0.6592, 0.8026, 0.9636], ["Al", 0.6669, 0.6602, 0.9501], ["O", 0.8853, 0.893, 0.8719], ["O", 0.1669, 0.5964, 0.7322], ["Al", 0.1729, 0.6585, 0.945], ["O", 0.4838, 0.3389, 0.9128], ["O", 0.7488, 0.2949, 0.8675], ["O", 0.9708, 0.0732, 0.7413], ["Ca", 0.6193, 0.1817, 0.8307], ["Ca", 0.7276, 0.7386, 0.6536], ["Ca", 0.9317, 0.5181, 0.8876], ["O", 0.1965, 0.8711, 0.7265], ["Al", 0.3039, 0.0591, 0.8452], ["Al", 0.6003, 0.4878, 0.7952], ["Al", 0.5057, 0.3608, 0.6419], ["Al", 0.0271, 0.0329, 0.7732], ["Ca", 0.7179, 0.6828, 0.854], ["O", 0.3664, 0.2531, 0.7153], ["O", 0.7129, 0.5841, 0.7644], ["O", 0.9609, 0.4835, 0.6265], ["Ca", 0.0138, 0.7163, 0.8112], ["O", 0.6626, 0.9454, 0.7168], ["O", 0.1237, 0.777, 0.9623], ["O", 0.536, 0.4941, 0.9642], ["O", 0.2371, 0.3425, 0.778], ["O", 0.7037, 0.0024, 0.896], ["Ca", 0.2466, 0.7781, 0.8697], ["O", 0.6105, 0.6539, 0.9166], ["O", 0.778, 0.6451, 0.8133], ["O", 0.5434, 0.2503, 0.6672], ["Al", 0.774, 0.0652, 0.6928], ["Al", 0.8355, 0.5276, 0.6366], ["Al", 0.5988, 0.2892, 0.8863], ["O", 0.9763, 0.8567, 0.7786], ["Al", 0.6404, 0.8892, 0.8061], ["Al", 0.3943, 0.548, 0.8384], ["O", 0.1031, 0.2693, 0.959]]}, "structure_after_r2scan": {"lattice_angstrom": [[9.567, 5.524, 0.0], [-9.567, 5.524, 0.0], [0.0, 0.0, 47.864]], "sites_fractional": [["Ga", 0.9999, 0.5015, 0.5884], ["Ga", 0.1763, 0.8354, 0.5849], ["Ga", 0.0089, 0.0048, 0.5849], ["Ga", 0.1688, 0.3368, 0.5861], ["Ga", 0.3378, 0.6694, 0.5883], ["Ga", 0.3395, 0.1753, 0.5858], ["Ga", 0.5028, 0.5081, 0.5875], ["Ga", 0.6721, 0.842, 0.5849], ["Ga", 0.5025, 0.0026, 0.5879], ["Ga", 0.6695, 0.344, 0.5854], ["Ga", 0.843, 0.6771, 0.5837], ["Ga", 0.8421, 0.1736, 0.5865], ["N", 0.1697, 0.6652, 0.5737], ["N", 0.3392, 0.0073, 0.5733], ["N", 0.1725, 0.1721, 0.5721], ["N", 0.3365, 0.505, 0.5735], ["N", 0.5008, 0.8368, 0.573], ["N", 0.5028, 0.3418, 0.5724], ["N", 0.6715, 0.672, 0.5733], ["N", 0.8429, 0.0067, 0.5721], ["N", 0.6695, 0.1726, 0.5747], ["N", 0.8386, 0.5068, 0.5723], ["N", 0.011, 0.8402, 0.5716], ["N", 0.0045, 0.3408, 0.5729], ["Ga", 0.1668, 0.6652, 0.5326], ["Ga", 0.3345, 0.0014, 0.5322], ["Ga", 0.1675, 0.1676, 0.5317], ["Ga", 0.3337, 0.501, 0.5325], ["Ga", 0.4992, 0.8334, 0.5323], ["Ga", 0.5002, 0.3347, 0.5319], ["Ga", 0.6666, 0.6668, 0.5321], ["Ga", 0.8349, 0.0012, 0.5317], ["Ga", 0.6667, 0.167, 0.5328], ["Ga", 0.8347, 0.5006, 0.5318], ["Ga", 0.0018, 0.8347, 0.5312], ["Ga", 0.0007, 0.3347, 0.5323], ["N", 0.0, 0.5, 0.5186], ["N", 0.1667, 0.8333, 0.5186], ["N", 0.0, 0.0, 0.5186], ["N", 0.1667, 0.3333, 0.5186], ["N", 0.3333, 0.6667, 0.5186], ["N", 0.3333, 0.1667, 0.5186], ["N", 0.5, 0.5, 0.5186], ["N", 0.6667, 0.8333, 0.5186], ["N", 0.5, 0.0, 0.5186], ["N", 0.6667, 0.3333, 0.5186], ["N", 0.8333, 0.6667, 0.5186], ["N", 0.8333, 0.1667, 0.5186], ["Ga", 0.0, 0.5, 0.4777], ["Ga", 0.1667, 0.8333, 0.4777], ["Ga", 0.0, 0.0, 0.4777], ["Ga", 0.1667, 0.3333, 0.4777], ["Ga", 0.3333, 0.6667, 0.4777], ["Ga", 0.3333, 0.1667, 0.4777], ["Ga", 0.5, 0.5, 0.4777], ["Ga", 0.6667, 0.8333, 0.4777], ["Ga", 0.5, 0.0, 0.4777], ["Ga", 0.6667, 0.3333, 0.4777], ["Ga", 0.8333, 0.6667, 0.4777], ["Ga", 0.8333, 0.1667, 0.4777], ["N", 0.1667, 0.6667, 0.4643], ["N", 0.3333, 1.0, 0.4643], ["N", 0.1667, 0.1667, 0.4643], ["N", 0.3333, 0.5, 0.4643], ["N", 0.5, 0.8333, 0.4643], ["N", 0.5, 0.3333, 0.4643], ["N", 0.6667, 0.6667, 0.4643], ["N", 0.8333, 1.0, 0.4643], ["N", 0.6667, 0.1667, 0.4643], ["N", 0.8333, 0.5, 0.4643], ["N", 0.0, 0.8333, 0.4643], ["N", 1.0, 0.3333, 0.4643], ["Ga", 0.1667, 0.6667, 0.4234], ["Ga", 0.3333, 1.0, 0.4234], ["Ga", 0.1667, 0.1667, 0.4234], ["Ga", 0.3333, 0.5, 0.4234], ["Ga", 0.5, 0.8333, 0.4234], ["Ga", 0.5, 0.3333, 0.4234], ["Ga", 0.6667, 0.6667, 0.4234], ["Ga", 0.8333, 1.0, 0.4234], ["Ga", 0.6667, 0.1667, 0.4234], ["Ga", 0.8333, 0.5, 0.4234], ["Ga", 0.0, 0.8333, 0.4234], ["Ga", 1.0, 0.3333, 0.4234], ["N", 0.0, 0.5, 0.41], ["N", 0.1667, 0.8333, 0.41], ["N", 0.0, 0.0, 0.41], ["N", 0.1667, 0.3333, 0.41], ["N", 0.3333, 0.6667, 0.41], ["N", 0.3333, 0.1667, 0.41], ["N", 0.5, 0.5, 0.41], ["N", 0.6667, 0.8333, 0.41], ["N", 0.5, 0.0, 0.41], ["N", 0.6667, 0.3333, 0.41], ["N", 0.8333, 0.6667, 0.41], ["N", 0.8333, 0.1667, 0.41], ["Ga", 0.0, 0.5, 0.3692], ["Ga", 0.1667, 0.8333, 0.3692], ["Ga", 0.0, 0.0, 0.3692], ["Ga", 0.1667, 0.3333, 0.3692], ["Ga", 0.3333, 0.6667, 0.3692], ["Ga", 0.3333, 0.1667, 0.3692], ["Ga", 0.5, 0.5, 0.3692], ["Ga", 0.6667, 0.8333, 0.3692], ["Ga", 0.5, 0.0, 0.3692], ["Ga", 0.6667, 0.3333, 0.3692], ["Ga", 0.8333, 0.6667, 0.3692], ["Ga", 0.8333, 0.1667, 0.3692], ["N", 0.1667, 0.6667, 0.3558], ["N", 0.3333, 1.0, 0.3558], ["N", 0.1667, 0.1667, 0.3558], ["N", 0.3333, 0.5, 0.3558], ["N", 0.5, 0.8333, 0.3558], ["N", 0.5, 0.3333, 0.3558], ["N", 0.6667, 0.6667, 0.3558], ["N", 0.8333, 1.0, 0.3558], ["N", 0.6667, 0.1667, 0.3558], ["N", 0.8333, 0.5, 0.3558], ["N", 0.0, 0.8333, 0.3558], ["N", 1.0, 0.3333, 0.3558], ["H", 0.3333, 1.0, 0.3345], ["H", 0.1667, 0.1667, 0.3345], ["H", 0.3333, 0.5, 0.3345], ["H", 0.5, 0.8333, 0.3345], ["H", 0.6667, 0.6667, 0.3345], ["H", 0.6667, 0.1667, 0.3345], ["H", 0.8333, 0.5, 0.3345], ["H", 0.0, 0.8333, 0.3345], ["H", 1.0, 0.3333, 0.3345], ["Ga", 0.0007, 0.4952, 0.9992], ["Ga", 0.1604, 0.8231, 0.9999], ["Ga", 0.9964, 0.9916, 0.0009], ["Ga", 0.1561, 0.3228, 0.998], ["Ga", 0.3319, 0.666, 0.9973], ["Ga", 0.3252, 0.1626, 0.0002], ["Ga", 0.4971, 0.4955, 0.0021], ["Ga", 0.6617, 0.8286, 0.0005], ["Ga", 0.498, 0.9924, 0.998], ["Ga", 0.6571, 0.3257, 0.0017], ["Ga", 0.829, 0.6621, 0.0013], ["Ga", 0.8267, 0.1652, 0.0002], ["N", 0.1644, 0.6605, 0.0136], ["N", 0.3291, 0.995, 0.0111], ["N", 0.1602, 0.162, 0.0137], ["N", 0.3256, 0.4933, 0.011], ["N", 0.4957, 0.8285, 0.0136], ["N", 0.4919, 0.3267, 0.0148], ["N", 0.6636, 0.6622, 0.0148], ["N", 0.831, 0.9985, 0.0122], ["N", 0.6602, 0.1608, 0.0142], ["N", 0.8305, 0.4936, 0.0119], ["N", 0.9965, 0.8264, 0.0145], ["N", 0.9962, 0.3284, 0.0134], ["Ga", 0.1669, 0.6659, 0.0539], ["Ga", 0.3334, 0.9993, 0.0532], ["Ga", 0.1661, 0.1669, 0.0542], ["Ga", 0.3313, 0.4994, 0.0531], ["Ga", 0.499, 0.8327, 0.0538], ["Ga", 0.4989, 0.3324, 0.0549], ["Ga", 0.6666, 0.6666, 0.0548], ["Ga", 0.8331, 0.0001, 0.0537], ["Ga", 0.6656, 0.1652, 0.0543], ["Ga", 0.8337, 0.4993, 0.0537], ["Ga", 0.0001, 0.8326, 0.0546], ["Ga", 1.0, 0.3329, 0.054], ["N", 0.0, 0.5, 0.0676], ["N", 0.1667, 0.8333, 0.0676], ["N", 0.0, 0.0, 0.0676], ["N", 0.1667, 0.3333, 0.0676], ["N", 0.3333, 0.6667, 0.0676], ["N", 0.3333, 0.1667, 0.0676], ["N", 0.5, 0.5, 0.0676], ["N", 0.6667, 0.8333, 0.0676], ["N", 0.5, 0.0, 0.0676], ["N", 0.6667, 0.3333, 0.0676], ["N", 0.8333, 0.6667, 0.0676], ["N", 0.8333, 0.1667, 0.0676], ["Ga", 0.0, 0.5, 0.1085], ["Ga", 0.1667, 0.8333, 0.1085], ["Ga", 0.0, 0.0, 0.1085], ["Ga", 0.1667, 0.3333, 0.1085], ["Ga", 0.3333, 0.6667, 0.1085], ["Ga", 0.3333, 0.1667, 0.1085], ["Ga", 0.5, 0.5, 0.1085], ["Ga", 0.6667, 0.8333, 0.1085], ["Ga", 0.5, 0.0, 0.1085], ["Ga", 0.6667, 0.3333, 0.1085], ["Ga", 0.8333, 0.6667, 0.1085], ["Ga", 0.8333, 0.1667, 0.1085], ["N", 0.1667, 0.6667, 0.1219], ["N", 0.3333, 1.0, 0.1219], ["N", 0.1667, 0.1667, 0.1219], ["N", 0.3333, 0.5, 0.1219], ["N", 0.5, 0.8333, 0.1219], ["N", 0.5, 0.3333, 0.1219], ["N", 0.6667, 0.6667, 0.1219], ["N", 0.8333, 1.0, 0.1219], ["N", 0.6667, 0.1667, 0.1219], ["N", 0.8333, 0.5, 0.1219], ["N", 0.0, 0.8333, 0.1219], ["N", 1.0, 0.3333, 0.1219], ["Ga", 0.1667, 0.6667, 0.1628], ["Ga", 0.3333, 1.0, 0.1628], ["Ga", 0.1667, 0.1667, 0.1628], ["Ga", 0.3333, 0.5, 0.1628], ["Ga", 0.5, 0.8333, 0.1628], ["Ga", 0.5, 0.3333, 0.1628], ["Ga", 0.6667, 0.6667, 0.1628], ["Ga", 0.8333, 1.0, 0.1628], ["Ga", 0.6667, 0.1667, 0.1628], ["Ga", 0.8333, 0.5, 0.1628], ["Ga", 0.0, 0.8333, 0.1628], ["Ga", 1.0, 0.3333, 0.1628], ["N", 0.0, 0.5, 0.1762], ["N", 0.1667, 0.8333, 0.1762], ["N", 0.0, 0.0, 0.1762], ["N", 0.1667, 0.3333, 0.1762], ["N", 0.3333, 0.6667, 0.1762], ["N", 0.3333, 0.1667, 0.1762], ["N", 0.5, 0.5, 0.1762], ["N", 0.6667, 0.8333, 0.1762], ["N", 0.5, 0.0, 0.1762], ["N", 0.6667, 0.3333, 0.1762], ["N", 0.8333, 0.6667, 0.1762], ["N", 0.8333, 0.1667, 0.1762], ["Ga", 0.0, 0.5, 0.217], ["Ga", 0.1667, 0.8333, 0.217], ["Ga", 0.0, 0.0, 0.217], ["Ga", 0.1667, 0.3333, 0.217], ["Ga", 0.3333, 0.6667, 0.217], ["Ga", 0.3333, 0.1667, 0.217], ["Ga", 0.5, 0.5, 0.217], ["Ga", 0.6667, 0.8333, 0.217], ["Ga", 0.5, 0.0, 0.217], ["Ga", 0.6667, 0.3333, 0.217], ["Ga", 0.8333, 0.6667, 0.217], ["Ga", 0.8333, 0.1667, 0.217], ["N", 0.1667, 0.6667, 0.2304], ["N", 0.3333, 1.0, 0.2304], ["N", 0.1667, 0.1667, 0.2304], ["N", 0.3333, 0.5, 0.2304], ["N", 0.5, 0.8333, 0.2304], ["N", 0.5, 0.3333, 0.2304], ["N", 0.6667, 0.6667, 0.2304], ["N", 0.8333, 1.0, 0.2304], ["N", 0.6667, 0.1667, 0.2304], ["N", 0.8333, 0.5, 0.2304], ["N", 0.0, 0.8333, 0.2304], ["N", 1.0, 0.3333, 0.2304], ["H", 0.3333, 1.0, 0.2517], ["H", 0.1667, 0.1667, 0.2517], ["H", 0.3333, 0.5, 0.2517], ["H", 0.5, 0.8333, 0.2517], ["H", 0.6667, 0.6667, 0.2517], ["H", 0.6667, 0.1667, 0.2517], ["H", 0.8333, 0.5, 0.2517], ["H", 0.0, 0.8333, 0.2517], ["H", 1.0, 0.3333, 0.2517], ["O", 0.6685, 0.0793, 0.6661], ["Al", 0.7856, 0.7418, 0.7824], ["O", 0.4604, 0.8097, 0.7914], ["O", 0.3128, 0.2006, 0.9618], ["Al", 0.1411, 0.1384, 0.9445], ["O", 0.8176, 0.2077, 0.9624], ["Al", 0.65, 0.1684, 0.9477], ["O", 0.9213, 0.6365, 0.7258], ["O", 0.4817, 0.5468, 0.8092], ["Al", 0.1795, 0.1745, 0.6378], ["O", 0.0349, 0.4873, 0.9607], ["Al", 0.1259, 0.5022, 0.8303], ["O", 0.4488, 0.4134, 0.6739], ["O", 0.5266, 0.7197, 0.671], ["O", 0.74, 0.7416, 0.7032], ["O", 0.0666, 0.8525, 0.6737], ["Al", 0.5167, 0.0848, 0.6584], ["O", 0.3573, 0.957, 0.6713], ["O", 0.2072, 0.3926, 0.8348], ["Al", 0.4008, 0.5757, 0.6523], ["O", 0.3263, 0.6902, 0.9598], ["Al", 0.7829, 0.1861, 0.8892], ["Ca", 0.6929, 0.0927, 0.7574], ["O", 0.6648, 0.4039, 0.6223], ["O", 0.1932, 0.3294, 0.7252], ["Al", 0.2665, 0.9689, 0.7594], ["Al", 0.0119, 0.245, 0.7326], ["Al", 0.2688, 0.6063, 0.705], ["O", 0.4698, 0.5399, 0.8681], ["Al", 0.0338, 0.9363, 0.8899], ["O", 0.033, 0.9771, 0.9635], ["O", 0.6879, 0.8652, 0.622], ["Al", 0.54, 0.4978, 0.8958], ["Al", 0.0051, 0.4347, 0.7806], ["O", 0.9783, 0.7896, 0.9122], ["Al", 0.4805, 0.3248, 0.9484], ["O", 0.8592, 0.1385, 0.8557], ["Al", 0.0502, 0.8454, 0.6378], ["O", 0.6802, 0.4798, 0.8823], ["O", 0.1945, 0.8036, 0.777], ["O", 0.1537, 0.182, 0.673], ["Al", 0.784, 0.4878, 0.7492], ["O", 0.9175, 0.2231, 0.7005], ["O", 0.7144, 0.8473, 0.7801], ["O", 0.1063, 0.0876, 0.9111], ["O", 0.0066, 0.1212, 0.8039], ["Al", 0.5883, 0.7643, 0.7071], ["O", 0.0629, 0.0022, 0.6232], ["O", 0.6676, 0.4476, 0.7155], ["Al", 0.3037, 0.7755, 0.8061], ["Al", 0.0821, 0.6862, 0.7465], ["Al", 0.9784, 0.3197, 0.944], ["O", 0.7915, 0.5728, 0.668], ["Ca", 0.3662, 0.5812, 0.7702], ["Ca", 0.5396, 0.8337, 0.9284], ["O", 0.476, 0.9802, 0.6263], ["Ca", 0.9925, 0.9735, 0.7025], ["Al", 0.3211, 0.8115, 0.6453], ["Al", 0.8904, 0.1713, 0.8194], ["O", 0.4627, 0.3576, 0.7651], ["Al", 0.5186, 0.3322, 0.6985], ["O", 0.6533, 0.8512, 0.8411], ["Al", 0.5375, 0.2526, 0.7713], ["O", 0.9399, 0.2956, 0.7581], ["O", 0.2348, 0.709, 0.6783], ["O", 0.2619, 0.1574, 0.8237], ["O", 0.8269, 0.6838, 0.9624], ["Al", 0.7724, 0.9623, 0.8667], ["O", 0.1535, 0.6478, 0.9095], ["O", 0.945, 0.5515, 0.7712], ["O", 0.256, 0.4783, 0.6773], ["O", 0.5981, 0.3333, 0.8046], ["O", 0.6054, 0.2871, 0.964], ["O", 0.3507, 0.2149, 0.6248], ["Al", 0.9919, 0.8113, 0.947], ["O", 0.8892, 0.7035, 0.6225], ["O", 0.4462, 0.0737, 0.7642], ["O", 0.9285, 0.3095, 0.9098], ["O", 0.4273, 0.6526, 0.7229], ["O", 0.3404, 0.6718, 0.6279], ["O", 0.046, 0.5908, 0.8472], ["O", 0.4936, 0.517, 0.6268], ["Al", 0.2753, 0.3267, 0.6934], ["O", 0.6968, 0.3044, 0.7545], ["Al", 0.7886, 0.6124, 0.7031], ["O", 0.3098, 0.6572, 0.8385], ["O", 0.1715, 0.5737, 0.7947], ["Al", 0.1916, 0.2554, 0.8119], ["O", 0.5352, 0.0014, 0.9605], ["O", 0.1958, 0.0841, 0.761], ["O", 0.16, 0.3113, 0.6238], ["O", 0.8333, 0.9803, 0.6697], ["O", 0.4567, 0.1573, 0.8638], ["O", 0.3113, 0.9102, 0.8282], ["O", 0.9621, 0.3537, 0.8143], ["Al", 0.2909, 0.2704, 0.7514], ["Ca", 0.0205, 0.3382, 0.6569], ["Al", 0.7503, 0.0157, 0.6418], ["O", 0.1842, 0.8205, 0.6241], ["O", 0.718, 0.0751, 0.8045], ["Al", 0.2066, 0.8467, 0.6915], ["O", 0.6409, 0.1996, 0.9132], ["O", 0.1586, 0.9351, 0.8675], ["O", 0.8572, 0.169, 0.624], ["O", 0.6523, 0.7984, 0.9634], ["Al", 0.6626, 0.6579, 0.9496], ["O", 0.8774, 0.8899, 0.8719], ["O", 0.1569, 0.5918, 0.7317], ["Al", 0.1658, 0.6543, 0.9447], ["O", 0.4756, 0.3337, 0.9129], ["O", 0.7413, 0.291, 0.8676], ["O", 0.9624, 0.0697, 0.7415], ["Ca", 0.6132, 0.1799, 0.8306], ["Ca", 0.7232, 0.7374, 0.6546], ["Ca", 0.9183, 0.5091, 0.8867], ["O", 0.1903, 0.8679, 0.7269], ["Al", 0.2948, 0.0531, 0.8455], ["Al", 0.5899, 0.4844, 0.7953], ["Al", 0.5029, 0.36, 0.6425], ["Al", 0.0179, 0.0282, 0.7734], ["Ca", 0.7078, 0.6785, 0.854], ["O", 0.3585, 0.2489, 0.7154], ["O", 0.703, 0.5799, 0.7644], ["O", 0.9575, 0.4826, 0.6266], ["Ca", 0.0006, 0.7089, 0.8111], ["O", 0.6556, 0.9428, 0.717], ["O", 0.1183, 0.7741, 0.9622], ["O", 0.5341, 0.4915, 0.9642], ["O", 0.2255, 0.3342, 0.7785], ["O", 0.6985, 0.9987, 0.8965], ["Ca", 0.2313, 0.771, 0.8697], ["O", 0.6023, 0.6488, 0.9165], ["O", 0.7659, 0.6409, 0.8133], ["O", 0.5389, 0.2488, 0.6672], ["Al", 0.7699, 0.0627, 0.6935], ["Al", 0.8326, 0.5271, 0.6371], ["Al", 0.59, 0.2838, 0.8861], ["O", 0.965, 0.8519, 0.7788], ["Al", 0.6279, 0.8828, 0.8062], ["Al", 0.3818, 0.5414, 0.8387], ["O", 0.0994, 0.2677, 0.9592]]}, "definitions": "The barrier for holes is the channel's valence edge less the insulator's, and that for electrons is the insulator's conduction edge less the channel's. By our own rule, the glass's valence edge passes over one filled level for every 20 anions, which in oxides usually puts it 0.2 to 0.7 eV under the highest, and with nitrogen can put it further. Its conduction edge passes over up to as many empty levels that are spread over fewer than ten atoms.", "run_times": ["r²SCAN and HSE06 on the channel's crystal (4 atoms): 11 s on 16 vCPUs (Intel Xeon).", "melt, quench and vibrations of the glass with PET-MAD, 6 runs (120 atoms): 2,624 to 3,227 s each on 4 vCPUs (AMD EPYC).", "r²SCAN relaxation of the glass in the DFT code, 6 runs (120 atoms): 98 to 275 s each on 16 vCPUs (AMD EPYC).", "levels of the glass in the DFT code, once with HSE06 and twice with dielectric-dependent PBE0, 6 runs (120 atoms): 168 to 495 s each on 16 vCPUs (AMD EPYC, Intel Xeon).", "melt and quench of the insulator on the channel with PET-MAD, 10 runs (309 atoms): 784 to 3,010 s each on 16 vCPUs (AMD EPYC, Intel Xeon).", "r²SCAN relaxation of the stack in the DFT code, 10 runs (399 atoms): 341 to 1,289 s each on 16 vCPUs (AMD EPYC, Intel Xeon)."]}